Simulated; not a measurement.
{"formula": "LiBa3Mo2O9", "space_group": "P-3m1", "property": "relaxed structure and formation energy", "method": {"name": "r²SCAN+U (U = 2.7 eV on Mo)", "program": "dft", "known_error": "On oxides and halides with a U in our tests, it missed measured formation enthalpies by 0.03 eV per atom and volumes by 1% on average. Its competing phases and elements may have used any of our builds. Put on one zero, their energies agreed within 0.13 meV per atom in nine of ten, but about one magnetic run in fifty ended in another state."}, "notes": ["A learned potential took the relaxation's first steps, and DFT finished it. No distortion of lower symmetry was looked for, except any that an order of spins or orbitals brings, so the crystal may be unstable against one.", "The hull is built from a list of measured and predicted phases of these elements, in the same method. Most of those were relaxed by a learned potential and then loosely by DFT, which in a few left the potential's cell as it was.", "The energies of the metals with a U, and of O₂, F₂ and Cl₂, each have a shift that is fitted to measured formation enthalpies.", "A label such as Ba1 counts that element's sites, in the structure's order.", "The formation energy is relative to bcc Li, bcc Ba, Mo's fitted energy and O₂'s fitted energy.", "Our list of phases has no other structure of this formula, so none was compared.", "r²SCAN+U can choose the wrong magnetic order, or give one to a crystal that really has none."], "caution": "Some of these results are doubtful; see the notes after them.", "structure": {"cell": {"a": 5.765, "c": 7.04}, "sites": [["Li", "1a", 0, 0, 0], ["Ba", "1b", 0, 0, 0.5], ["Ba", "2d", "1/3", "2/3", 0.1648], ["Mo", "2d", "1/3", "2/3", 0.6766], ["O", "3f", 0.5, 0, 0.5], ["O", "6i", 0.1758, 0.8242, 0.8163]], "relaxed_in": "r²SCAN+U (U = 2.7 eV on Mo)", "before_relaxation": {"source": "a calculated one from the Alexandria database", "space_group": "P-3m1", "cell": {"a": 5.85, "c": 7.144}, "sites": [["Li", "1a", 0, 0, 0], ["Ba", "1b", 0, 0, 0.5], ["Ba", "2d", "1/3", "2/3", 0.164], ["Mo", "2d", "1/3", "2/3", 0.6756], ["O", "3f", 0.5, 0, 0.5], ["O", "6i", 0.1753, 0.8247, 0.8167]]}}, "values": {"formation_energy_eV_per_atom": -2.669, "energy_above_hull_meV_per_atom": 6, "band_gap_eV": 0.0, "states_at_fermi_level_per_eV_per_atom": 0.07, "unenhanced_sommerfeld_coefficient_mJ_per_K2_per_mol_of_atoms": 0.16, "density_g_per_cm3": 6.18, "volume_Å3_per_atom": 13.51, "magnetic_order": "ferromagnetic", "kind_of_order_is_decided_in_this_method": false, "net_moment_μB_per_formula_unit": 1.0, "dimensions_of_bonding": 3, "is_polar": false, "nearest_neighbours_Å": {"Mo–O": 1.86, "Li–O": 2.18, "Ba–O": 2.84}, "neighbours": {"Li": "6 O at 2.18 Å [LiO₆ octahedron]", "Ba1": "12 O (6 at 2.84 and 6 at 2.88 Å) [BaO₁₂ cuboctahedron]", "Ba2": "12 O (9 at 2.89 and 3 at 2.91 Å) [BaO₁₂ cuboctahedron]", "Mo": "6 O (3 at 1.86 and 3 at 2.08 Å) [MoO₆ octahedron, uneven bonds, angles 88 to 95°]", "O1": "2 Mo at 2.08 Å (180° apart) and 4 Ba (2 at 2.88 and 2 at 2.89 Å)", "O2": "1 Mo at 1.86 Å, 1 Li at 2.18 Å and 4 Ba (1 at 2.84, 2 at 2.89 and 1 at 2.91 Å)"}, "shortest_distances_of_other_pairs_Å": {"Ba–Mo": 3.44, "Li–Ba": 3.52}, "lowest_mixture_of_other_formulas": [{"formula": "Li2Ba5Mo3O15", "space_group": "Cc", "share_of_atoms": 0.667, "formation_energy_eV_per_atom": -2.682, "structure_is_by_analogy": true}, {"formula": "LiBa5Mo4O15", "space_group": "Cm", "share_of_atoms": 0.333, "formation_energy_eV_per_atom": -2.663, "structure_is_by_analogy": true}], "energy_above_that_mixture_meV_per_atom": 6}, "notes_on_the_results": {"notes": ["The states at the Fermi level are averaged over about 0.1 eV. Its bands overlap so little that this average may be what gives it most of them, so they and the Sommerfeld coefficient are only rough.", "Through its 6 O, Li shares faces with 8 Ba, and corners with 6 Mo. Through its 12 O, Ba1 shares faces with 2 Li, 6 Ba and 6 Mo, and corners with 12 Ba. Through its 12 O, Ba2 shares faces with 3 Li, 6 Ba and 5 Mo, and corners with 12 Ba. Through its 6 O, Mo shares faces with 8 Ba, and corners with 3 Li and 3 Mo (Mo–O–Mo 180°).", "The relaxed crystal is itself among the listed phases, one from Alexandria.", "The magnetic order is undecided, since the lowest states are too close to rank with confidence.", "The Mo ions lie on a symmetry axis and, by a rough count from the net moment, may have their d level partly filled, and no run started from a Jahn–Teller distortion that alternates from ion to ion. So r²SCAN+U could have missed a gap that needs such a distortion, or an order of the orbitals or charges.", "Occupations of the d shells' natural orbitals, out of 1 for each spin, with U = 2.7 eV on Mo: Mo, majority 0.70, 0.41 × 2, 0.39 × 2 and minority 0.39 × 2, 0.34 × 2, 0.30.", "The electrons with a U may settle in several states, and this is the lowest that a search found in this cell.", "It has no gap, as the valence and conduction bands overlap, by at least 0.11 eV.", "The crystal comes out as a metal with its U, which suits insulators: a U favours moments, and an order of charges or orbitals that would open a gap can be missed."]}, "run_times": {"relaxation_and_ground_state": ["The learned potential PET-MAD, first guess at the structure, which DFT may not use (15 atoms): 10 s on 4 vCPUs (AMD EPYC).", "r²SCAN+U single point, 7 runs (15 atoms): from 9 s (36 k-points, spin-polarised, light settings) to 29 s (144 k-points, spin-polarised, light settings) on 4 vCPUs (Intel Xeon), summing to 1.8 min.", "r²SCAN+U single point, 12 runs (spin-polarised): from 8 s (30 atoms, 72 k-points, light settings) to 2.0 min (60 atoms, 96 k-points, light settings) on 16 vCPUs, summing to 5.7 min.", "r²SCAN+U search for the lowest filling of the orbitals, 2 runs (15 atoms, 18 k-points, spin-polarised, light settings): 10 s to 2.9 min each on 4 vCPUs (Intel Xeon).", "r²SCAN+U relaxation, 3 runs (spin-polarised, 6 steps): from 32 s (15 atoms, 100 k-points) to 46 s (30 atoms, 45 k-points) on 16 vCPUs (Intel Xeon), summing to 1.9 min.", "r²SCAN+U single point with band energies, 4 runs (15 atoms, 525 k-points, spin-polarised): from 13 s (bands at 6 k-points) to 35 s (bands at 396 k-points) on 16 vCPUs, summing to 89 s.", "Together these used 2.8 vCPU-hours."]}}